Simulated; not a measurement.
{"formula": "Co2Zn", "space_group": "C2/m", "property": "magnetic ground state among collinear orders", "method": {"name": "r²SCAN", "program": "dft", "known_error": "On metals of V to Ni other than oxides and halides in our tests, it told rightly whether a magnet has a net moment or is an antiferromagnet in 82 of 96, made strong magnets' net moments 14% too large on average, and gave moments to 13 of 22 that have no magnetic order. Its competing phases and elements may have used any of our builds. Put on one zero, their energies agreed within 0.13 meV per atom in nine of ten, but about one magnetic run in fifty ended in another state."}, "notes": ["The moments are spins alone, and a site's is that within a sphere whose radius is about 0.4 of its atom's shortest bond.", "A label such as Co1 counts that element's sites, in the structure's order.", "Moments that are too large can reverse the polarisation's sign, as they do in iron.", "r²SCAN puts the magnetic metals Cr, Fe and Co too low in energy beside many of their compounds, so one that has been made can seem unstable, most of all where that element is among its competing phases.", "In our tests r²SCAN made most magnetic metals' net moments too large, a few by over half. A weak moment can be several times too large, and even a large one may not be real."], "caution": "Some of these results are doubtful; see the notes after them.", "values": {"magnetic_order": "ferromagnetic", "kind_of_order_is_decided_in_this_method": true, "net_moment_μB_per_formula_unit": 3.3, "magnetisation_T": 1.12, "site_moments_μB": {"Co1": 1.73, "Co2": 1.87, "Zn": -0.05}, "spin_polarisation_at_fermi_level_percent": -25, "list_of_orders": [{"order": "parallel spins", "energy_meV_per_magnetic_atom": 0}, {"order": "spins opposed in none of the Co2–Co2 pairs at 2.43 Å, none at 2.61 Å, all of the Co1–Co1 pairs at 2.68 Å and none of the Co1–Co2 pairs at 3.58 Å", "energy_meV_per_magnetic_atom": 28}, {"order": "spins opposed in none of the Co2–Co2 pairs at 2.43 Å, all at 2.61 Å, none of the Co1–Co1 pairs at 2.68 Å and all of the Co1–Co2 pairs at 3.58 Å", "energy_meV_per_magnetic_atom": 82}, {"order": "spins opposed in all of the Co2–Co2 pairs at 2.43 Å, none at 2.61 Å, none of the Co1–Co1 pairs at 2.68 Å and all of the Co1–Co2 pairs at 3.58 Å", "energy_meV_per_magnetic_atom": 179}]}, "structure": {"cell": {"a": 9.33, "b": 2.54, "c": 6.025, "beta": 105.44}, "sites": [["Co", "4i", 0.026, 0, 0.2918], ["Co", "4i", 0.3663, 0, 0.9734], ["Zn", "4i", 0.309, 0, 0.3594]], "relaxed_in": "r²SCAN", "starting_structure": "a calculated one from the Alexandria database"}, "ground_state": {"method": "r²SCAN", "program": "dft", "energy_above_hull_meV_per_atom": 83}, "notes_on_the_results": {"notes": ["By their coarse meshes of k-points, the list's energies can be several meV off.", "The polarisation is averaged over about 0.1 eV, and is negative since it favours the minority spin.", "Another structure of this formula, one from Alexandria in space group I4/mmm, lies 33 meV per atom below the crystal.", "This is the lowest state found from 25 collinear starts. The list's distances and energies, per Co, are from rougher runs with fewer k-points, on the structure relaxed from parallel spins. With the two compared states relaxed and with the full k-points, the best other state lies 23 meV per Co higher. The list leaves out further states, from +97 up."]}}